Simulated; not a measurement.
{"formula": "KLaPo2", "space_group": "R-3m", "property": "refractive index and optical absorption", "method": {"name": "r²SCAN with spin–orbit coupling, by independent particles, with the shift that would give HSE06's gap without the coupling, and without excitons, local fields or phonons", "program": "dft", "known_error": "In our tests it missed 15 measured gaps of compounds of Tl, Pb or Bi by 0.4 eV on average, mostly too low, and eight refractive indices were 4% too high."}, "notes": ["Each transition is smeared by 0.1 eV, which limits how well an onset is placed.", "r²SCAN misplaces the f levels of La, so the transitions from or to them are unreliable.", "The remaining notes are on the crystal's structure and ground state.", "Nearly all the compounds of Po from which the hull is built are copies of like elements' compounds, so a missing competing phase is likelier than usual.", "Without spin–orbit coupling, the gap in r²SCAN+rVV10 of a compound of Pb, Bi or Po can be far wider than the real one, as it is in PbTe and Bi₂Te₃.", "With spin–orbit coupling a gap in r²SCAN+rVV10 is usually too narrow, so it needn't be nearer the real one than the gap without."], "caution": "Some of these results are doubtful; see the notes after them.", "values": {"refractive_index_at_long_wavelengths": 2.66, "electronic_permittivity": 7.08, "refractive_index_at_589_nm": 3.62, "refractive_index_at_589_nm_by_polarisation": {"across c": 3.87, "along c": 3.08}, "birefringence_at_long_wavelengths": 0.228, "birefringence_at_589_nm": 0.788, "abbe_number": null, "onset_of_direct_absorption_at_1_per_μm_eV": 2.0, "onset_above_band_gap_eV": 0.79, "onset_of_direct_absorption_at_10_per_μm_eV": 2.13, "direct_absorption_at_589_nm_per_μm": 8.1, "efficiency_of_an_ideal_solar_cell_0.5_μm_thick_by_direct_absorption_percent": 11.9}, "structure": {"cell": {"a": 4.772, "c": 24.775}, "sites": [["K", "3a", 0, 0, 0], ["La", "3b", 0, 0, 0.5], ["Po", "6c", 0, 0, 0.241]], "relaxed_in": "r²SCAN+rVV10", "starting_structure": "a guess, made by putting other elements into another crystal's structure, with its cell estimated from like compounds, by learned potentials and a fit to DFT's volumes"}, "ground_state": {"method": "r²SCAN+rVV10", "program": "dft", "energy_above_hull_meV_per_atom": 0, "magnetic_order": "none"}, "notes_on_the_results": {"notes": ["Every transition is moved up by 0.28 eV, which without the coupling would make the least direct gap 2.58 eV, as in HSE06. The coupling narrows r²SCAN's least direct gap by 0.57 eV, to 1.72 eV, which the shift makes 2.00 eV. It narrows r²SCAN's band gap by 0.68 eV, and the same change turns the 1.90 eV in HSE06 into 1.22 eV.", "The absorption at 589 nm is rough: near that height above the edge, a sum on this k-mesh without the coupling is up to 20% off the converged absorption. The absorption that is given below without the coupling is the converged one.", "Up to 9 eV, the mean ε₂, smoothed by 0.1 eV, has peaks of 7.0 at 2.4 eV and 8.9 at 5.0 eV.", "Light of 589 nm lies above the direct gap, so the index there is the real part of a complex one, which we haven't tested and which can change fast with the wavelength. The mean index doesn't rise from 656 nm to 486, where it is 3.25 and 2.96, so it has no Abbe number.", "Sunlight (AM1.5G) offers 39.2 mA/cm² above the band gap of 1.22 eV, of which a film 500 nm thick on a mirror, with no reflection at its front, absorbs 14.5 by direct transitions. With only the radiative loss of a perfect absorber with that gap, a film's efficiency would be 11.9%. With so indirect a gap a real film also absorbs with a phonon's help, as silicon does, and could be far more efficient.", "Without the coupling, by the same functional and shift, absorption would reach 1 per μm at 2.58 eV, which is 0.68 eV above its band gap of 1.90 eV; the index at 589 nm would be 2.98; a film's efficiency would be 7.6%.", "HSE06's own gap with the coupling is 1.10 eV, where this spectrum takes 1.22."]}, "run_times": {"this_property": ["r²SCAN single point, 2 runs (4 atoms): 8 s (64 k-points) and 11 s (256 k-points) on 4 vCPUs (Intel Xeon).", "r²SCAN single point with band energies, 2 runs (4 atoms, 64 k-points): 7 s (bands at 13 k-points) and 15 s (bands at 48 k-points) on 4 vCPUs (Intel Xeon).", "HSE06 single point with band energies (4 atoms, 64 k-points, bands at 2 k-points): 22 s on 16 vCPUs (Intel Xeon).", "r²SCAN+SOC single point with band energies (4 atoms, 64 k-points, with a search for the band edges over many further k-points): 39 s on 16 vCPUs (Intel Xeon).", "r²SCAN+SOC single point with independent-particle optics (4 atoms, 108 k-points, 13,500-point k-mesh for the optics, 80 empty bands): 19 min on 32 vCPUs (Intel Xeon).", "r²SCAN single point with independent-particle optics (4 atoms, 108 k-points, 13,500-point k-mesh for the optics, 40 empty bands): 2.7 min on 16 vCPUs (Intel Xeon).", "r²SCAN single point with independent-particle optics (4 atoms, 108 k-points, 40 empty bands, k·p interpolation between the k-points): 6.0 min on 4 vCPUs (Intel Xeon).", "Together these used 11 vCPU-hours."]}}